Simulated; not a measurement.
{"formula": "BaAl2Si2O8", "space_group": "P-3m1", "property": "spin–orbit splittings at the band edges", "method": {"name": "r²SCAN with spin–orbit coupling", "program": "dft", "known_error": "In our tests on 11 semiconductors with no atom heavier than tellurium, r²SCAN's split-off energies were typically 5% under the measured ones (in Carrier and Wei, arXiv:cond-mat/0403409), while its gaps are usually too narrow, and its spin splittings have had only one test against measurement (Sakano et al., arXiv:1205.3005)."}, "notes": ["The bands, and so the gap, were made self-consistent with spin–orbit coupling, with no atom moved.", "The crystal has an inversion, which with time reversal keeps every level twofold, so no band's spins are split.", "The remaining notes are on the crystal's structure and ground state.", "The gap in r²SCAN is typically 20 to 30% too narrow, by our tests."], "values": {"r²SCAN_gap_without_the_coupling_eV": 4.9, "r²SCAN_gap_with_the_coupling_eV": 4.9, "valence_top_at": "Γ", "conduction_bottom_at": "Γ", "valence_spin_splitting_meV": 0, "valence_spin_splitting_coefficient_α_eV_Å": 0, "conduction_spin_splitting_meV": 0, "conduction_spin_splitting_coefficient_α_eV_Å": 0}, "structure": {"cell": {"a": 5.373, "c": 7.719}, "sites": [["Ba", "1a", 0, 0, 0], ["Al", "2d", "1/3", "2/3", 0.2926], ["Si", "2d", "1/3", "2/3", 0.7196], ["O", "2d", "1/3", "2/3", 0.5136], ["O", "6i", 0.4951, 0.5049, 0.7992]], "relaxed_in": "r²SCAN", "starting_structure": "a calculated one from the Materials Project"}, "ground_state": {"method": "r²SCAN", "program": "dft", "energy_above_hull_meV_per_atom": 19, "magnetic_order": "none"}, "notes_on_the_results": {"notes": ["Without the coupling, neither edge is a threefold level that lies clear of the other bands, so no split-off energy is given.", "The remaining notes are on the crystal's structure and ground state.", "The crystal lies 19 meV per atom above another structure of this formula, a measured one (COD 9010021) in space group P2_1/c."]}, "run_times": {"this_property": ["r²SCAN+SOC single point with band energies (13 atoms, 75 k-points, with a search for the band edges over many further k-points): 8 s on 16 vCPUs (AMD EPYC)."]}}